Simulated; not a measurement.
{"formula": "Bi4O7", "space_group": "P-1", "property": "Raman spectrum", "method": {"name": "harmonic modes at Γ, from force constants, Born charges and Raman tensors by perturbation theory in r²SCAN, with Placzek's formula for a powder's areas at 532 nm and 300 K, off resonance", "program": "The DFT code, with our own scripts for the modes, their symmetries and their areas", "known_error": "In our tests on 40 insulators, half of 110 measured Raman lines were met within 1.4%, and nine in ten within 7%; the line of largest area was the one that is measured strongest in 8 of 10 crystals (whose spectra we took from memory), and no efficiency was set against a measured one."}, "notes": ["Strongest means of largest area. Widths aren't calculated, and a narrow line may stand taller.", "Only a few kinds of bond are examined in naming a mode's motion, so it may also stretch others.", "The vibrations are calculated without spin–orbit coupling, which can shift them with such heavy atoms.", "The remaining notes are on the crystal's structure and ground state.", "The gap in r²SCAN is typically 20 to 30% too narrow, by our tests."], "caution": "Some of these results are doubtful; see the notes after them.", "values": {"lines_allowed_by_symmetry": 30, "strongest_line_cm-1": 629, "strongest_line_percent_of_area": 25, "strongest_line_efficiency_1e-9_per_cm_per_sr": 2800, "total_efficiency_1e-9_per_cm_per_sr": 11000, "lines": [{"frequency_cm-1": 54, "symmetry": "Ag", "area_percent_of_strongest": 9, "kinetic_energy_and_motion": "Bi 96%"}, {"frequency_cm-1": 54, "symmetry": "Ag", "area_percent_of_strongest": 11, "kinetic_energy_and_motion": "Bi 88%"}, {"frequency_cm-1": 69, "symmetry": "Ag", "area_percent_of_strongest": 10, "kinetic_energy_and_motion": "Bi 91%"}, {"frequency_cm-1": 79, "symmetry": "Ag", "area_percent_of_strongest": 32, "kinetic_energy_and_motion": "Bi 82%, O 18%"}, {"frequency_cm-1": 87, "symmetry": "Ag", "area_percent_of_strongest": 11, "kinetic_energy_and_motion": "Bi 95%"}, {"frequency_cm-1": 105, "symmetry": "Ag", "area_percent_of_strongest": 44, "kinetic_energy_and_motion": "Bi 97%"}, {"frequency_cm-1": 120, "symmetry": "Ag", "area_percent_of_strongest": 16, "kinetic_energy_and_motion": "Bi 68%, O 32%"}, {"frequency_cm-1": 126, "symmetry": "Ag", "area_percent_of_strongest": 12, "kinetic_energy_and_motion": "Bi 57%, O 43%"}, {"frequency_cm-1": 136, "symmetry": "Ag", "area_percent_of_strongest": 6, "kinetic_energy_and_motion": "Bi 60%, O 40%"}, {"frequency_cm-1": 144, "symmetry": "Ag", "area_percent_of_strongest": 2, "kinetic_energy_and_motion": "Bi 62%, O 38%"}, {"frequency_cm-1": 165, "symmetry": "Ag", "area_percent_of_strongest": 6, "kinetic_energy_and_motion": "O 51%, Bi 49%"}, {"frequency_cm-1": 191, "symmetry": "Ag", "area_percent_of_strongest": 6, "kinetic_energy_and_motion": "O 91%"}, {"frequency_cm-1": 219, "symmetry": "Ag", "area_percent_of_strongest": 14, "kinetic_energy_and_motion": "O 93%"}, {"frequency_cm-1": 225, "symmetry": "Ag", "area_percent_of_strongest": 22, "kinetic_energy_and_motion": "O 96%"}, {"frequency_cm-1": 236, "symmetry": "Ag", "area_percent_of_strongest": 8, "kinetic_energy_and_motion": "O 96%"}, {"frequency_cm-1": 253, "symmetry": "Ag", "area_percent_of_strongest": 13, "kinetic_energy_and_motion": "O 91%"}, {"frequency_cm-1": 265, "symmetry": "Ag", "area_percent_of_strongest": 11, "kinetic_energy_and_motion": "O 93%"}, {"frequency_cm-1": 297, "symmetry": "Ag", "area_percent_of_strongest": 8, "kinetic_energy_and_motion": "O 99%"}, {"frequency_cm-1": 309, "symmetry": "Ag", "area_percent_of_strongest": 5, "kinetic_energy_and_motion": "O 97%"}, {"frequency_cm-1": 316, "symmetry": "Ag", "area_percent_of_strongest": 4, "kinetic_energy_and_motion": "O 99%"}, {"frequency_cm-1": 343, "symmetry": "Ag", "area_percent_of_strongest": 7, "kinetic_energy_and_motion": "O 99%; stretches Bi–O"}, {"frequency_cm-1": 367, "symmetry": "Ag", "area_percent_of_strongest": 6, "kinetic_energy_and_motion": "O 99%"}, {"frequency_cm-1": 408, "symmetry": "Ag", "area_percent_of_strongest": "<1", "kinetic_energy_and_motion": "O 99%; stretches Bi–O"}, {"frequency_cm-1": 445, "symmetry": "Ag", "area_percent_of_strongest": 4, "kinetic_energy_and_motion": "O 98%; stretches Bi–O"}, {"frequency_cm-1": 491, "symmetry": "Ag", "area_percent_of_strongest": "<1", "kinetic_energy_and_motion": "O 100%; stretches Bi–O"}, {"frequency_cm-1": 497, "symmetry": "Ag", "area_percent_of_strongest": 2, "kinetic_energy_and_motion": "O 100%; stretches Bi–O"}, {"frequency_cm-1": 531, "symmetry": "Ag", "area_percent_of_strongest": 3, "kinetic_energy_and_motion": "O 99%; stretches Bi–O"}, {"frequency_cm-1": 585, "symmetry": "Ag", "area_percent_of_strongest": 2, "kinetic_energy_and_motion": "O 99%; stretches Bi–O"}, {"frequency_cm-1": 629, "symmetry": "Ag", "area_percent_of_strongest": 100, "kinetic_energy_and_motion": "O 99%; stretches Bi–O"}, {"frequency_cm-1": 649, "symmetry": "Ag", "area_percent_of_strongest": 22, "kinetic_energy_and_motion": "O 99%; stretches Bi–O"}], "optical_modes_by_where_symmetry_allows_them": {"Raman": "30Ag", "infrared": "33Au"}, "mean_electronic_permittivity": 6.09}, "structure": {"cell": {"a": 6.768, "b": 7.008, "c": 7.817, "alpha": 72.69, "beta": 88.8, "gamma": 76.67}, "sites": [["Bi", "1a", 0, 0, 0], ["Bi", "1b", 0, 0, 0.5], ["Bi", "2i", 0.2631, 0.4889, 0.3807], ["Bi", "2i", 0.2739, 0.5193, 0.875], ["Bi", "2i", 0.4837, 0.0065, 0.7586], ["O", "2i", 0.1113, 0.9113, 0.7733], ["O", "2i", 0.1017, 0.6817, 0.535], ["O", "2i", 0.1063, 0.6836, 0.1304], ["O", "2i", 0.2861, 0.0463, 0.4372], ["O", "2i", 0.2844, 0.068, 0.0234], ["O", "2i", 0.4758, 0.3759, 0.6907], ["O", "2i", 0.4739, 0.3387, 0.132]], "relaxed_in": "r²SCAN", "starting_structure": "a measured one from the Crystallography Open Database"}, "ground_state": {"method": "r²SCAN", "program": "dft", "energy_above_hull_meV_per_atom": 0, "magnetic_order": "none"}, "notes_on_the_results": {"notes": ["In the vibration at 629 cm⁻¹, with the largest move of an atom taken as 0.1 Å, the first-order changes of length include −0.09 to +0.10 Å for Bi–O (2.06 to 2.47 Å long, and changing most at 2.16).", "For the three strongest lines, the sites with at least 15% of the kinetic energy are: O3 (30%), O4 (25%), O2 (21%) and O5 (20%) in the Ag line at 629 cm⁻¹; Bi3 (81%) in the Ag line at 105 cm⁻¹; Bi3 (44%) and Bi5 (27%) in the Ag line at 79 cm⁻¹. An element's sites are numbered in the structure's order.", "With a least direct gap of only 1.66 eV in r²SCAN, the Raman strengths are rough, and in our test a gap of 1.2 eV gave ZnO the wrong strongest line. They grow fast as a gap narrows, so any error in the gap shows in them, and a laser of 2.33 eV that is near the real gap, or above it, gives other strengths, by resonance.", "A separate calculation of its harmonic spectrum, by frozen waves, found no imaginary mode at its own wavevectors."]}, "run_times": {"this_property": ["r²SCAN DFPT Γ-point phonons, permittivity and Born charges with their ground state (22 atoms, 48 k-points, further k-points of its own for the field's response): 3.1 min on 16 vCPUs (AMD EPYC).", "r²SCAN DFPT Raman tensors and χ⁽²⁾ with their ground state (22 atoms, 48 k-points, further k-points of its own for the field's response): 3.9 min on 16 vCPUs (AMD EPYC).", "Together these used 1.9 vCPU-hours."]}}